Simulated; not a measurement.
{"formula": "La2SiO5", "space_group": "C2/c", "property": "point defect", "of": {"defect": "O vacancy", "site": ["O", "4e", 0, 0.248, 0.25]}, "method": {"name": "HSE06 supercell at one k-point, with the atoms held where r²SCAN left them after a search in PBEsol, and corrected for its size", "program": "VASP 6.6.1, with our DFT code for the band gap and the permittivities, and pydefect 0.10.1 for the correction", "known_error": "Seven anion vacancies' levels were 0.5 eV from measured ones on average."}, "notes": ["The remaining notes are on the crystal's structure and ground state.", "The gap in r²SCAN is typically 20 to 30% too narrow, by our tests."], "caution": "Some of these results are doubtful; see the notes after them.", "values": {"host_band_gap_eV": 5.57, "stable_charges": [2, 1, 0], "further_charges_may_be_stable": true, "transition_levels": [{"charges": "+2/+1", "above_valence_band_eV": 3.63, "below_conduction_band_eV": 1.93}, {"charges": "+1/0", "above_valence_band_eV": 3.71, "below_conduction_band_eV": 1.85}]}, "structure": {"cell": {"a": 11.433, "b": 11.853, "c": 11.655, "beta": 98.8}, "sites": [["La", "8f", 0.0253, 0.1383, 0.4294], ["La", "8f", 0.1411, 0.3571, 0.9302], ["La", "8f", 0.1915, 0.3327, 0.2575], ["Si", "4e", 0, 0.8725, 0.25], ["Si", "8f", 0.1683, 0.4023, 0.5595], ["O", "4e", 0, 0.248, 0.25], ["O", "8f", 0.0217, 0.0514, 0.637], ["O", "8f", 0.0595, 0.3123, 0.5389], ["O", "8f", 0.1155, 0.2077, 0.7898], ["O", "8f", 0.1293, 0.4818, 0.1197], ["O", "8f", 0.1659, 0.22, 0.0767], ["O", "8f", 0.2047, 0.4439, 0.4344], ["O", "8f", 0.2159, 0.1567, 0.3661]], "relaxed_in": "r²SCAN", "starting_structure": "a calculated one from the Materials Project"}, "ground_state": {"method": "r²SCAN", "program": "our DFT code", "energy_above_hull_meV_per_atom": 76, "magnetic_order": "none"}, "notes_on_the_results": {"notes": ["Charges from +2 to 0 were calculated, in a supercell of 96 atoms whose images lie 11.4 Å apart. There, at one mean-value k-point, away from Γ, VASP relaxed nine defect structures with PBEsol, and then, with r²SCAN, the best at each charge that the defect held. A relaxation stops, often at its first step in the second functional, once it is predicted to gain under 4 meV more in the first or 8 meV in the second, and that gain is counted. One that runs out of steps may have up to 50 meV left. The size correction (after Kumagai and Oba) uses a static permittivity of 11.6 to 15.0 by axis. Of three sites it is on the one that is lowest at a charge of +2, by 0.26 and 1.70 eV in PBEsol. Its other charges were started only there, and on another site its levels may differ. Of the eight sites that O has, only three were calculated.", "VASP then ran HSE06 on three of the defect's structures and on the perfect cell, with the atoms held. Those are the states that were stable in r²SCAN or might become so, and the hybrid hasn't tested any other charge. The valence-band top is the perfect cell's highest level, moved by r²SCAN's step from its k-point to the true top, and the gap of 5.6 eV is HSE06's by our DFT code.", "As the Fermi level rises through the gap, the defect's charge goes from +2 to +1, then 0. (+2/+1) lies 3.63 eV above the valence-band top and 1.93 eV below the conduction-band bottom. (+1/0) lies 3.71 eV above the valence-band top and 1.85 eV below the conduction-band bottom. No negative state was found to be stable in the gap.", "Counting from the valence-band top, the study from r²SCAN's energies, in the same gap, has (+2/+1) at 3.60 eV; (+1/0) at 3.63 eV.", "At a charge of +2, its 4 nearest La (at first 2.40 to 2.44 Å away) move about 0.35 Å outwards, and its 2 nearest O (at first 2.84 Å away) move about 0.25 Å inwards. At a charge of +1, with one unpaired electron and 85% of the atoms' spin on four La, its 4 nearest La (at first 2.40 to 2.44 Å away) move about 0.15 Å outwards, and its 2 nearest O (at first 2.84 Å away) move about 0.1 Å inwards. At a charge of 0, one O atom nearby moves 2.7 Å, into the empty site (so that the vacancy is then on that atom's site), and then has 4 La at 2.38 to 2.46 Å.", "At a charge of +2 at least one starting structure didn't settle, or rearranged the whole cell, and is left out. Much of the conduction-band bottom lies on La, whose 4f levels r²SCAN misplaces, so the defect's levels are less sure than usual. No run was made at a negative charge, since the search stops where PBEsol shows no level of the defect's own for more electrons, so such a state isn't ruled out.", "At a charge of 0 the vacancy has moved from the site that is named to a neighbouring one, which may be of another kind. Only the nearest neighbours are listed, so longer bonds may be left out.", "The charge +1 is stable by only 0.04 eV, which is within this method's error, so it may not be stable at all. HSE06 often makes so wide a gap too narrow, by a few tenths of an eV or, in the widest, by over 2 eV, so levels may lie further from one edge or both than is given, and one just inside the true gap may be missed.", "The remaining notes are on the crystal's structure and ground state.", "The crystal lies 76 meV per atom above another structure of this formula, one from the Materials Project in space group P2_1/c."]}, "run_times": {"this_property": ["Our DFT code, r²SCAN single point (48 atoms, 16 k-points): 11 s on 16 vCPUs (AMD EPYC).", "Our DFT code, HSE06 single point (48 atoms, 8 k-points): 3.7 min on 32 vCPUs (AMD EPYC).", "Our DFT code, r²SCAN single point with band energies (48 atoms, 30 k-points, bands at 4 k-points): 18 s on 16 vCPUs (AMD EPYC).", "Our DFT code, r²SCAN DFPT Γ-point phonons, permittivity and Born charges with their ground state (48 atoms, 16 k-points, further k-points of its own for the field's response): 2.8 min on 16 vCPUs (AMD EPYC).", "pydefect, finite-size charge corrections, 11 runs: 2 to 3 s each on 4 vCPUs, summing to 30 s.", "Its runs, timed or not, include those on the perfect crystal, and the semilocal search for the defect's structures."]}}